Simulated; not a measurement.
{"formula": "LaPdGaAl2", "space_group": "Imm2", "property": "plasma frequency and Fermi velocity", "method": {"name": "r²SCAN", "program": "The DFT code and BoltzTraP2 26.3.1", "known_error": "In our tests on 28 metals, its plasma frequencies missed the measured ones by 13% in the median and were mostly too high, most of all in the magnets Fe and FeSn, at 1.7 and 2.6 times the measured."}, "notes": ["BoltzTraP2 interpolated the bands from 320 irreducible k-points. The sums over the Fermi surface are at 300 K, without spin–orbit coupling. The plasma frequency is Drude's, unscreened. All electrons are taken to have one mean free path λ, which isn't calculated. Correlations that make electrons heavier are left out."], "structure": {"cell": {"a": 4.321, "b": 4.413, "c": 10.636}, "sites": [["La", "2a", 0, 0, 0], ["Pd", "2a", 0, 0, 0.3626], ["Ga", "2b", 0, 0.5, 0.2446], ["Al", "2a", 0, 0, 0.5949], ["Al", "2b", 0, 0.5, 0.7462]], "relaxed_in": "r²SCAN", "starting_structure": "a calculated one from the Alexandria database"}, "values": {"plasma_frequency_eV": 4.64, "rms_fermi_velocity_1e5_m_per_s": 6.15, "resistivity_times_mean_free_path_1e-16_ohm_m2": 14.5, "lowest_plasma_frequency_eV": 4.31, "highest_plasma_frequency_eV": 4.85, "resistivity_times_mean_free_path_along_best_axis_1e-16_ohm_m2": 13.3, "resistivity_times_mean_free_path_along_worst_axis_1e-16_ohm_m2": 16.1}, "ground_state": {"method": "r²SCAN", "program": "dft", "energy_above_hull_meV_per_atom": 66, "magnetic_order": "none"}, "notes_on_the_results": {"notes": ["The plasma frequency is 4.85 eV along a, 4.74 along b and 4.31 along c, with a root mean square of 4.64. On their own k-mesh, these sums have 0.44 states per eV and atom at the Fermi level.", "The resistivity times λ is 13.3 × 10⁻¹⁶ Ω m² along a, 14.4 along b and 16.1 along c, with a harmonic mean of 14.5."]}, "run_times": {"this_property": ["r²SCAN single point with band energies, 3 runs (5 atoms, 480 k-points): from 23 s (bands at 152 k-points) to 28 s (bands at 320 k-points) on 4 vCPUs (AMD EPYC), summing to 76 s.", "BoltzTraP2, band interpolation and Boltzmann transport, 2 runs (5 atoms, 3 bands): 6 s (152 irreducible k-points) and 6 s (320 irreducible k-points) on 4 vCPUs (AMD EPYC).", "Together these used 5.9 vCPU-minutes."]}}